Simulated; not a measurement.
{"formula": "CsGeVF6", "space_group": "P1", "property": "Bader charges", "method": {"name": "r²SCAN+U (U = 1 eV on V), with Bader's analysis of the density", "program": "our DFT code", "known_error": "In our tests on over 100 crystals, our DFT code's and VASP's mean charges of an element differed by 0.01 e in the median, and by about 0.3 e at most, in perchlorates, where our DFT code's match a calculation with all the electrons."}, "notes": ["Sites are numbered by element in the order of the structure's list, and are given only where an element's atoms differ by 0.05 e or more.", "A Bader charge is not an oxidation state: in a salt it's usually smaller, and in an alloy it also counts how the atoms share the space.", "Our own script averages the atoms' charges, and gives any maximum of the density on a bond between two like atoms of a non-metal or metalloid to those atoms.", "The remaining notes are on the crystal's structure and ground state.", "In our tests on five chlorides and bromides, the gap in r²SCAN with a U was up to 1.5 eV too narrow. We have tested no fluoride, whose gap may be several eV too narrow.", "r²SCAN+U can choose the wrong magnetic order, or give one to a crystal that really has none."], "caution": "The crystal's structure or ground state is in some doubt; see the notes after the results.", "values": {"mean_charges_e": {"Cs": 0.95, "Ge": 1.52, "V": 2.08, "F": -0.76}, "charges_of_unlike_sites_e": {"F1": -0.77, "F2": -0.76, "F3": -0.76, "F4": -0.77, "F5": -0.72, "F6": -0.76}, "mean_basin_volumes_Å3": {"Cs": 36.5, "Ge": 19.8, "V": 8.2, "F": 16.1}}, "structure": {"cell": {"a": 5.711, "b": 5.831, "c": 5.658, "alpha": 88.91, "beta": 89.66, "gamma": 63.67}, "sites": [["Cs", "1a", 0, 0, 0], ["Ge", "1a", 0.3347, 0.3593, 0.4641], ["V", "1a", 0.6655, 0.6329, 0.4296], ["F", "1a", 0.022, 0.5284, 0.2721], ["F", "1a", 0.3152, 0.6854, 0.5692], ["F", "1a", 0.5182, 0.9203, 0.2261], ["F", "1a", 0.5023, 0.4469, 0.2078], ["F", "1a", 0.7703, 0.7648, 0.6725], ["F", "1a", 0.8011, 0.2961, 0.5559]], "relaxed_in": "r²SCAN+U (U = 1 eV on V)", "starting_structure": "a calculated one from the Alexandria database"}, "ground_state": {"method": "r²SCAN+U", "program": "our DFT code", "energy_above_hull_meV_per_atom": 103, "magnetic_order": "ferromagnetic", "kind_of_order_is_decided_in_this_method": false}, "notes_on_the_results": {"notes": ["The basins leave out 5% of the cell, where the density is under 0.001 electrons per bohr³.", "The remaining notes are on the crystal's structure and ground state.", "The crystal's relaxation moved far from the starting structure.", "The magnetic order is undecided, since the lowest states are too close to rank with confidence."]}, "run_times": {"this_property": ["Our DFT code, r²SCAN+U single point with Bader charges (9 atoms, 240 k-points, spin-polarised): 41 s on 16 vCPUs (Intel Xeon)."]}}